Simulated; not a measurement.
{"formula": "AgInGeO4", "space_group": "I-4", "property": "electric field gradients and quadrupole couplings", "method": {"name": "r²SCAN", "program": "dft", "known_error": "In our tests on 74 crystals, 83 quadrupole couplings of various elements lay typically 10% from the measured ones, and within 25% four times in five, though small ones can be far off."}, "notes": ["The gradients are for atoms at rest. Vzz is the tensor's principal value of largest size. A coupling is the size of eQVzz/h, for the isotope's tabulated quadrupole moment Q (Stone, IAEA, INDC(NDS)-0833, 2021).", "Spin–orbit coupling is left out, which can move the gradients at and beside In. In our tests it moved some heavy elements' by next to nothing, and Bi's in Bi₂Se₃ by over half.", "The remaining notes are on the crystal's structure and ground state.", "r²SCAN puts Cu's and Ag's filled d levels too high, so such a compound's gap is typically 0.8 to 1.5 eV too narrow, and can close."], "caution": "Some of these results are doubtful; see the notes after them.", "structure": {"cell": {"a": 5.43, "c": 7.789}, "sites": [["Ag", "2a", 0, 0, 0], ["In", "2b", 0, 0, 0.5], ["Ge", "2c", 0, 0.5, 0.25], ["O", "8g", 0.1662, 0.2851, 0.3718]], "relaxed_in": "r²SCAN", "starting_structure": "a calculated one from the Alexandria database"}, "values": {"sites": {"Ag": {"Vzz_1e21_V_per_m2": 7.9, "asymmetry": 0.0}, "In": {"Vzz_1e21_V_per_m2": 7.81, "asymmetry": 0.0, "Vzz_axis": "along c", "isotope": "115In", "quadrupole_coupling_size_MHz": 146, "highest_NQR_line_MHz": 24.3}, "Ge": {"Vzz_1e21_V_per_m2": 1.2, "asymmetry": 0.0, "isotope": "73Ge", "quadrupole_coupling_size_MHz": 5.67, "highest_NQR_line_MHz": 0.944}, "O": {"Vzz_1e21_V_per_m2": -8.28, "asymmetry": 0.98, "isotope": "17O", "quadrupole_coupling_size_MHz": 5.13, "highest_NQR_line_MHz": 1.36}}}, "ground_state": {"method": "r²SCAN", "program": "dft", "energy_above_hull_meV_per_atom": 124, "magnetic_order": "none"}, "notes_on_the_results": {"notes": ["By Löwdin's projections, In's p orbital along the axis of Vzz holds 0.35 electrons, and the two across it 0.37 each on average. These counts move charge from anions to cations, so they compare only between sites with like neighbours, and to about 0.03 electron. In our tests an imbalance of under 0.2 electron followed the gradient poorly.", "Where the asymmetry is near 1, Vzz's sign and axis say little."]}, "run_times": {"this_property": ["r²SCAN single point with electric field gradients (7 atoms, 7×7×7 k-mesh): 10 s on 4 vCPUs (AMD EPYC).", "r²SCAN single point (7 atoms, 7×7×7 k-mesh): 14 s on 4 vCPUs (AMD EPYC).", "Together these used 96 vCPU-seconds."]}}